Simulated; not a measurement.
{"formula": "Lu2Si2O7", "space_group": "P4_32_12", "property": "vacancy", "of": {"defect": "Si vacancy", "charge": 0}, "method": {"name": "r²SCAN supercell, relaxed in a fixed cell", "program": "dft", "known_error": "In 25 pure metals the vacancy's energy was 0.3 eV from the measured one on average and up to 1.1 eV off, and five vacancies other than O's in compounds with a gap were 0.2 to 1.1 eV too low; no alloy or metallic compound was checked, and of magnetic compounds only two oxides, whose O vacancies were 0.3 and 0.9 eV too high."}, "notes": ["It is in a supercell of 88 atoms that repeats every 9.3 Å.", "In the compound the chemical potential of Si is at most its element's, and wherever it is lower, the vacancy costs less by as much.", "Only the neutral defect was calculated, though in a crystal with a gap a charged one may cost less.", "The remaining notes are on the crystal's structure and ground state.", "A real form can lie above another if it is made at high pressure or temperature. DFT can also misrank two forms, as r²SCAN puts rutile above anatase, and hcp Co above bcc.", "The gap in r²SCAN is typically 20 to 30% too narrow, by our tests."], "caution": "Some of these results are doubtful; see the notes after them.", "values": {"formation_energy_with_its_atom_put_in_its_element_eV": 13.08, "element_as": "Si (space group Fd-3m)", "change_of_net_moment_muB": 0.0}, "structure": {"cell": {"a": 6.556, "c": 11.953}, "sites": [["Lu", "8b", 0.1247, 0.3523, 0.3841], ["Si", "8b", 0.0987, 0.1528, 0.8721], ["O", "4a", 0.185, 0.185, 0], ["O", "8b", 0.0286, 0.0684, 0.6248], ["O", "8b", 0.0535, 0.6649, 0.3238], ["O", "8b", 0.1385, 0.3058, 0.2017]], "relaxed_in": "r²SCAN", "starting_structure": "a measured one from the Crystallography Open Database"}, "ground_state": {"method": "r²SCAN", "program": "dft", "energy_above_hull_meV_per_atom": 9, "magnetic_order": "none"}, "notes_on_the_results": {"notes": ["Those differ slightly, which adds to the error of any difference between the runs, and can by itself fail a check.", "With no atom moved, it would take 18.39 eV in a run without spin, and perhaps far less with spin.", "Relaxing moves the nearest atoms: 4 O by between 0.77 Å inwards and 0.32 Å outwards. That counts only the distance from the site, and the whole move is up to 1.81 Å. The distances that shorten by 0.4 Å or more, to under 3.6 Å, are 1 O–O from 2.84 to 1.40 Å, 1 O–O from 2.64 to 1.50 Å, 1 Lu–O from 4.69 to 2.98 Å, 1 Lu–O from 4.27 to 3.42 Å, 1 O–Si from 3.45 to 2.76 Å, 1 O–Si from 3.72 to 2.91 Å and 3 more, which may include new bonds.", "The crystal's gap in r²SCAN is 5.88 eV, and the vacancy leaves 2.0 electrons in it, about 0.4 eV above the valence band, and 2.0 electrons in it, about 0.7 eV above the valence band, and 2.0 electrons in it, about 1.4 eV above the valence band, and 2.0 empty states in it, about 4.8 eV above the valence band. Further filled levels lie up to about 0.2 eV above the valence band.", "A learned potential (PET-OMat) gave DFT its first guess. It also pushed the atoms around this vacancy to look for other minima, and the lowest that it reached in that way led DFT to the form that counts. Such a search can miss a still lower one. Ten further starting structures for DFT had a new bond or two between the vacancy's anions, or one anion moved into the empty site. Those gave no clearly lower form. Also relaxed: the same site from a starting structure with an anion in the empty site, 0.16 eV higher (its largest move is O's 1.45 Å, its shortest new contact is O–O at 1.41 Å and its highest filled level lies about 2.0 eV above the valence band); the same site from a starting structure with bonded anions, 0.19 eV higher (its largest move is O's 1.91 Å, its shortest new contact is O–O at 1.42 Å and its highest filled level lies about 1.4 eV above the valence band); the same site from a starting structure with bonded anions, 0.46 eV higher (its largest move is O's 2.34 Å, its shortest new contact is O–O at 1.41 Å and its highest filled level lies about 1.0 eV above the valence band); the same site from the undistorted crystal, 0.77 eV higher; the same site from a starting structure with bonded anions, 1.36 eV higher; the same site from a starting structure with bonded anions, 1.41 eV higher; the same site from a starting structure with bonded anions, 1.69 eV higher.", "The remaining notes are on the crystal's structure and ground state.", "The crystal lies 9 meV per atom above another structure of this formula, a measured one (COD 8100597) in space group C2/m."]}, "run_times": {"this_property": ["The learned potential PET-OMat, relaxations of a supercell with a vacancy (87 atoms, 1 defect position): 2.2 min on 16 vCPUs (AMD EPYC).", "r²SCAN relaxation in a fixed cell, 14 runs (8 k-points): from 47 s (88 atoms, 5 steps) to 7.8 min (87 atoms, spin-polarised, 16 steps) on 16 vCPUs, summing to 31 min.", "r²SCAN single point, 25 runs (87 atoms): from 18 s (8 k-points) to 2.0 min (8 k-points, spin-polarised) on 16 vCPUs, summing to 21 min.", "r²SCAN single point, 2 runs (44 atoms): 47 s (16 k-points) and 89 s (54 k-points) on 4 vCPUs (Intel Xeon).", "r²SCAN single point (87 atoms, 8 k-points, spin-polarised): 4.2 min on 16 vCPUs (Intel Xeon).", "Together these used 16 vCPU-hours.", "Its runs, timed or not, include those on the perfect crystal, but not any shared ones behind its element's energy."]}}